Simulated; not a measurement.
{"formula": "CoSc6Te5", "space_group": "C2/m", "property": "electric field gradients and quadrupole couplings", "method": {"name": "r²SCAN+rVV10", "program": "dft", "known_error": "In our tests on 74 crystals, none a known magnet or with a U, 83 quadrupole couplings lay typically 10% from the measured ones, but small ones can be far off, and in four salts with nearly degenerate d orbitals Fe's Mössbauer splittings were mostly 1.6 to 3 times too large."}, "notes": ["The gradients are for atoms at rest. Vzz is the tensor's principal value of largest size. A coupling is the size of eQVzz/h, for the isotope's tabulated quadrupole moment Q (Stone, IAEA, INDC(NDS)-0833, 2021). A site's number counts its element's sites in the structure's order.", "Spin–orbit coupling is left out, which can move the gradients at and beside Te. In our tests it moved some heavy elements' by next to nothing, and Bi's in Bi₂Se₃ by over half.", "The gradients are those of the magnetic state, whose order, uneven filling of the orbitals or slight distortion can give a site a gradient or an asymmetry that the structure's symmetry forbids. Where it makes a site's atoms differ, the largest is given. An NQR line leaves out the hyperfine field of that order, which would split it.", "The remaining notes are on the crystal's structure and ground state.", "r²SCAN+rVV10 can give a metal moments that are too large, or that the real one lacks, and can choose the wrong order."], "caution": "Some of these results are doubtful; see the notes after them.", "structure": {"cell": {"a": 7.139, "b": 12.402, "c": 7.092, "beta": 109.94}, "sites": [["Co", "2a", 0, 0, 0], ["Sc", "4i", 0.2069, 0, 0.774], ["Sc", "8j", 0.2067, 0.1401, 0.211], ["Te", "2d", 0, 0.5, 0.5], ["Te", "4g", 0, 0.3356, 0], ["Te", "4h", 0, 0.1782, 0.5]], "relaxed_in": "r²SCAN+rVV10", "starting_structure": "a guess, made by putting other elements into another crystal's structure, and relaxing or resizing it with learned potentials"}, "values": {"sites": {"Co": {"Vzz_1e21_V_per_m2": 8.62, "asymmetry": 0.33, "isotope": "59Co", "quadrupole_coupling_size_MHz": 87.5, "highest_NQR_line_MHz": 18.5}, "Sc1": {"Vzz_1e21_V_per_m2": -2.3, "asymmetry": 0.52, "Vzz_axis": "towards a neighbouring Co", "isotope": "45Sc", "quadrupole_coupling_size_MHz": 12.2, "highest_NQR_line_MHz": 2.54}, "Sc2": {"Vzz_1e21_V_per_m2": -1.81, "asymmetry": 0.3, "Vzz_axis": "at 13° to its shortest bond (to Co)", "isotope": "45Sc", "quadrupole_coupling_size_MHz": 9.62, "highest_NQR_line_MHz": 2.04}, "Te1": {"Vzz_1e21_V_per_m2": -10.4, "asymmetry": 0.2}, "Te2": {"Vzz_1e21_V_per_m2": -5.45, "asymmetry": 0.04}, "Te3": {"Vzz_1e21_V_per_m2": -5.35, "asymmetry": 0.25}}}, "ground_state": {"method": "r²SCAN+rVV10", "program": "dft", "energy_above_hull_meV_per_atom": 6, "magnetic_order": "antiferromagnetic"}, "notes_on_the_results": {"notes": ["At Co, Te1, Te2 and Te3, a coarser mesh of k-points may change the gradient by up to a quarter, or by 0.04 × 10²¹ V/m² where it is small.", "The remaining notes are on the crystal's structure and ground state.", "The ground state's bands, in r²SCAN+rVV10, touch or overlap only slightly, and that functional can close a real gap."]}, "run_times": {"this_property": ["r²SCAN+rVV10 single point with electric field gradients, 2 runs (24 atoms, spin-polarised): 2.0 min (144 k-points) and 4.6 min (405 k-points) on 16 vCPUs (AMD EPYC)."]}}